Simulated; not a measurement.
{"formula": "TaSi2", "space_group": "P6_422", "property": "relaxed structure and ground state", "method": {"name": "r²SCAN", "program": "VASP 6.6.1", "in_general": "The crystal is relaxed with density functional theory in VASP, a plane-wave PAW code, using r²SCAN, a meta-GGA functional, with spin. DFT starts from a learned potential's guess (PET-MAD or PET-OMat) where that lies near the starting structure, and from the starting structure too where the guess goes far. A few collinear magnetic orders are tried wherever a moment survives, and the relaxation keeps the starting symmetry unless such an order lowers it. All this is at 0 K, for perfectly ordered crystals, without zero-point energy, spin–orbit coupling, a Hubbard U or long-range dispersion forces. VASP gives the energies, forces and stresses, and our own optimiser moves the atoms and the cell, with the stress corrected for the finite cutoff."}, "values": {"volume_Å3_per_atom": 14.4, "density_g_per_cm3": 9.12, "formation_energy_eV_per_atom": -0.45, "cohesive_energy_eV_per_atom": 6.2, "band_gap_eV": 0.0, "magnetic_order": "none"}, "structure": {"cell": {"a": 4.778, "c": 6.553}, "sites": [["Ta", "3c", 0.5, 0, 0], ["Si", "6i", 0.1583, 0.3166, 0]], "relaxed_in": "r²SCAN", "starting_structure": "a measured one from the Crystallography Open Database", "before_relaxation": {"space_group": "P6_422", "cell": {"a": 4.784, "c": 6.57}, "sites": [["Ta", "3c", 0.5, 0, 0], ["Si", "6i", 0.159, 0.318, 0]]}}, "measured": ["Measured at an unlisted temperature: a = 4.784 Å and c = 6.570 Å (Materials Research Society Symposia Proceedings 646 N4.3.1, 2001; COD 1532207). The relaxed volume is 0.5% smaller. In the measured cell, the relaxed fractional coordinates put every atom within 0.01 Å of its measured place."], "notes_on_the_results": {"notes": ["Relaxed TaSi₂: space group P6_422, 9 atoms in the primitive cell, 14.40 Å³ per atom, 9.12 g/cm³", "Neighbours: Ta has 10 Si (4 at 2.60, 4 at 2.72 and 2 at 2.83 Å) and 4 Ta at 3.24 Å. Si has 5 Si (2 at 2.55, 1 at 2.62 and 2 at 2.83 Å) and 5 Ta (2 at 2.60, 2 at 2.72 and 1 at 2.83 Å).", "Formation energy: −0.450 eV per atom, from bcc Ta (space group Im-3m) and Si (space group Fd-3m).", "Cohesive energy: 6.20 eV per atom, from free atoms. The elements' own are Ta 7.90, Si 4.67. These all leave out spin–orbit coupling, which usually lowers a free atom's energy more than a bound one's, and so would probably lower the crystal's cohesive energy by up to about 0.16 eV per atom.", "Magnetism: no moments. No lower state came from starting with parallel spins.", "Band gap (r²SCAN): none, so it is a metal. The density of states at the Fermi level, averaged over about 0.1 eV, is 0.32 per eV per atom."]}, "run_times": {"this_calculation": ["VASP, r²SCAN single point, 4 runs (9 atoms): from 32 s (48 k-points, spin-polarised, light settings) to 75 s (245 k-points, spin-polarised, light settings) on 4 vCPUs (AMD EPYC), summing to 3.5 min.", "The learned potential PET-OMat, finite-difference Hessian to precondition DFT's relaxation (9 atoms): 13 s on 4 vCPUs (AMD EPYC).", "VASP, r²SCAN relaxation (9 atoms, 245 k-points, 3 steps): 1.7 min on 4 vCPUs (AMD EPYC).", "VASP, r²SCAN single point with band energies (9 atoms, 384 k-points, bands at 100 k-points): 2.7 min on 4 vCPUs (AMD EPYC).", "Together these used 32 vCPU-minutes."]}}